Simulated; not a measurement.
{"formula": "Sr7Pd4O15", "space_group": "Pc", "property": "electric field gradients and quadrupole couplings", "method": {"name": "r²SCAN", "program": "dft", "known_error": "In our tests on 74 crystals, 83 quadrupole couplings of various elements lay typically 10% from the measured ones, and within 25% four times in five, though small ones can be far off."}, "notes": ["The gradients are for atoms at rest. Vzz is the tensor's principal value of largest size. A coupling is the size of eQVzz/h, for the isotope's tabulated quadrupole moment Q (Stone, IAEA, INDC(NDS)-0833, 2021). A site's number counts its element's sites in the structure's order.", "The remaining notes are on the crystal's structure and ground state.", "In our tests on compounds of Rh, Ir, Pd, Pt or Au with oxygen or a halogen, the gap in r²SCAN was typically 30 to 50% narrower than HSE06's, which may itself be too wide."], "caution": "Some of these results are doubtful; see the notes after them.", "values": {"sites": {"Sr1": {"Vzz_1e21_V_per_m2": -5.5, "asymmetry": 0.37, "isotope": "87Sr", "quadrupole_coupling_size_MHz": 40.6, "highest_NQR_line_MHz": 6.69}, "Sr2": {"Vzz_1e21_V_per_m2": 6.84, "asymmetry": 0.92, "isotope": "87Sr", "quadrupole_coupling_size_MHz": 50.4, "highest_NQR_line_MHz": 7.8}, "Sr3": {"Vzz_1e21_V_per_m2": -9.64, "asymmetry": 0.96, "isotope": "87Sr", "quadrupole_coupling_size_MHz": 71.1, "highest_NQR_line_MHz": 10.9}, "Sr4": {"Vzz_1e21_V_per_m2": 4.43, "asymmetry": 0.94, "isotope": "87Sr", "quadrupole_coupling_size_MHz": 32.7, "highest_NQR_line_MHz": 5.03}, "Sr5": {"Vzz_1e21_V_per_m2": 7.88, "asymmetry": 0.99, "isotope": "87Sr", "quadrupole_coupling_size_MHz": 58.1, "highest_NQR_line_MHz": 8.86}, "Sr6": {"Vzz_1e21_V_per_m2": 3.87, "asymmetry": 0.99, "isotope": "87Sr", "quadrupole_coupling_size_MHz": 28.5, "highest_NQR_line_MHz": 4.36}, "Sr7": {"Vzz_1e21_V_per_m2": -9.33, "asymmetry": 0.81, "isotope": "87Sr", "quadrupole_coupling_size_MHz": 68.8, "highest_NQR_line_MHz": 10.8}, "Pd1": {"Vzz_1e21_V_per_m2": null}, "Pd2": {"Vzz_1e21_V_per_m2": null}, "Pd3": {"Vzz_1e21_V_per_m2": null}, "Pd4": {"Vzz_1e21_V_per_m2": null}, "O1": {"Vzz_1e21_V_per_m2": 13.9, "asymmetry": 0.02, "Vzz_axis": "towards a neighbouring Pd", "isotope": "17O", "quadrupole_coupling_size_MHz": 8.58, "highest_NQR_line_MHz": 2.57}, "O2": {"Vzz_1e21_V_per_m2": 15.8, "asymmetry": 0.13, "Vzz_axis": "towards a neighbouring Pd", "isotope": "17O", "quadrupole_coupling_size_MHz": 9.78, "highest_NQR_line_MHz": 2.92}, "O3": {"Vzz_1e21_V_per_m2": -11.8, "asymmetry": 0.46, "Vzz_axis": "at 89° to its shortest bond (to Pd)", "isotope": "17O", "quadrupole_coupling_size_MHz": 7.27, "highest_NQR_line_MHz": 2.1}, "O4": {"Vzz_1e21_V_per_m2": 15.7, "asymmetry": 0.55, "Vzz_axis": "towards a neighbouring Pd", "isotope": "17O", "quadrupole_coupling_size_MHz": 9.72, "highest_NQR_line_MHz": 2.77}, "O5": {"Vzz_1e21_V_per_m2": -10.6, "asymmetry": 0.3, "Vzz_axis": "at 88° to its shortest bond (to Pd)", "isotope": "17O", "quadrupole_coupling_size_MHz": 6.56, "highest_NQR_line_MHz": 1.93}, "O6": {"Vzz_1e21_V_per_m2": 15.0, "asymmetry": 0.1, "Vzz_axis": "towards a neighbouring Pd", "isotope": "17O", "quadrupole_coupling_size_MHz": 9.27, "highest_NQR_line_MHz": 2.78}, "O7": {"Vzz_1e21_V_per_m2": 15.6, "asymmetry": 0.8, "Vzz_axis": "at 20° to its shortest bond (to Pd)", "isotope": "17O", "quadrupole_coupling_size_MHz": 9.68, "highest_NQR_line_MHz": 2.64}, "O8": {"Vzz_1e21_V_per_m2": -11.5, "asymmetry": 0.2, "Vzz_axis": "at 87° to its shortest bond (to Pd)", "isotope": "17O", "quadrupole_coupling_size_MHz": 7.11, "highest_NQR_line_MHz": 2.12}, "O9": {"Vzz_1e21_V_per_m2": -10.9, "asymmetry": 0.23, "Vzz_axis": "at 89° to its shortest bond (to Pd)", "isotope": "17O", "quadrupole_coupling_size_MHz": 6.76, "highest_NQR_line_MHz": 2.01}, "O10": {"Vzz_1e21_V_per_m2": 13.6, "asymmetry": 0.15, "Vzz_axis": "towards a neighbouring Pd", "isotope": "17O", "quadrupole_coupling_size_MHz": 8.43, "highest_NQR_line_MHz": 2.52}, "O11": {"Vzz_1e21_V_per_m2": -11.2, "asymmetry": 0.14, "Vzz_axis": "at 89° to its shortest bond (to Pd)", "isotope": "17O", "quadrupole_coupling_size_MHz": 6.94, "highest_NQR_line_MHz": 2.07}, "O12": {"Vzz_1e21_V_per_m2": 14.1, "asymmetry": 0.78, "Vzz_axis": "at 18° to its shortest bond (to Pd)", "isotope": "17O", "quadrupole_coupling_size_MHz": 8.76, "highest_NQR_line_MHz": 2.4}, "O13": {"Vzz_1e21_V_per_m2": 14.5, "asymmetry": 0.05, "Vzz_axis": "towards a neighbouring Pd", "isotope": "17O", "quadrupole_coupling_size_MHz": 8.97, "highest_NQR_line_MHz": 2.69}, "O14": {"Vzz_1e21_V_per_m2": -11.2, "asymmetry": 0.43, "Vzz_axis": "at 89° to its shortest bond (to Pd)", "isotope": "17O", "quadrupole_coupling_size_MHz": 6.95, "highest_NQR_line_MHz": 2.02}, "O15": {"Vzz_1e21_V_per_m2": 14.5, "asymmetry": 0.05, "Vzz_axis": "towards a neighbouring Pd", "isotope": "17O", "quadrupole_coupling_size_MHz": 9.0, "highest_NQR_line_MHz": 2.7}}}, "structure": {"cell": {"a": 6.88, "b": 9.805, "c": 10.871, "beta": 92.24}, "sites": [["Sr", "2a", 0, 0.0562, 0], ["Sr", "2a", 0.0111, 0.4415, 0.9428], ["Sr", "2a", 0.1653, 0.258, 0.2752], ["Sr", "2a", 0.3626, 0.3993, 0.6648], ["Sr", "2a", 0.5031, 0.2394, 0.9641], ["Sr", "2a", 0.6447, 0.1092, 0.2737], ["Sr", "2a", 0.8444, 0.2365, 0.671], ["Pd", "2a", 0.2261, 0.0738, 0.7496], ["Pd", "2a", 0.4204, 0.0945, 0.5415], ["Pd", "2a", 0.5859, 0.4198, 0.3974], ["Pd", "2a", 0.7801, 0.4259, 0.1881], ["O", "2a", 0.0522, 0.4898, 0.1812], ["O", "2a", 0.1435, 0.2269, 0.8523], ["O", "2a", 0.1581, 0.1696, 0.5935], ["O", "2a", 0.2956, 0.0545, 0.3817], ["O", "2a", 0.3294, 0.0798, 0.1281], ["O", "2a", 0.3583, 0.47, 0.9362], ["O", "2a", 0.4268, 0.2735, 0.4606], ["O", "2a", 0.4991, 0.3635, 0.2199], ["O", "2a", 0.5036, 0.1503, 0.7211], ["O", "2a", 0.6733, 0.0205, 0.4973], ["O", "2a", 0.7051, 0.4187, 0.8101], ["O", "2a", 0.716, 0.4375, 0.5596], ["O", "2a", 0.8376, 0.2679, 0.0805], ["O", "2a", 0.8377, 0.3219, 0.3456], ["O", "2a", 0.9617, 0.0038, 0.2546]], "relaxed_in": "r²SCAN", "starting_structure": "a guess, made by putting other elements into another crystal's structure, and relaxing or resizing it with learned potentials"}, "ground_state": {"method": "r²SCAN", "program": "dft", "energy_above_hull_meV_per_atom": 0, "magnetic_order": "none"}, "notes_on_the_results": {"notes": ["In 10²¹ V/m², Vzz comes out as +4.09 (asymmetry 0.75) at Pd1, −3.7 (asymmetry 0.14) at Pd2, −1.54 (asymmetry 0.68) at Pd3 and +2.57 (asymmetry 0.31) at Pd4. That isn't given as a value, since it's what is left of large parts that cancel, on which our codes have disagreed.", "By Löwdin's projections, O2's p orbital along the axis of Vzz holds 1.37 electrons, and the two across it 1.77 each on average; O4's p orbital along the axis of Vzz holds 1.39 electrons, and the two across it 1.76 each on average; O7's p orbital along the axis of Vzz holds 1.37 electrons, and the two across it 1.74 each on average. These counts move charge from anions to cations, so they compare only between sites with like neighbours, and to about 0.03 electron. In our tests such counts followed large changes of a gradient, but not always those of about 10%.", "Where the asymmetry is near 1, Vzz's sign and axis say little."]}, "run_times": {"this_property": ["r²SCAN single point with electric field gradients (52 atoms, 60 k-points): 50 s on 16 vCPUs (AMD EPYC).", "r²SCAN single point (52 atoms, 60 k-points): 71 s on 16 vCPUs (AMD EPYC).", "Together these used 32 vCPU-minutes."]}}